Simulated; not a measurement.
{"material": "amorphous Zn₇₇Al₂₃ oxide", "family": "amorphous oxide semiconductors", "design": {"base": "Zn", "second": "Al", "second_percent": 23, "third": null, "third_percent": 0, "fourth": null, "fourth_percent": 0}, "nominal_atomic_percent": {"Al": 10.87, "O": 52.72, "Zn": 36.41}, "method": "One cell of this glass, which learned potentials quenched from the melt and DFT then relaxed. One cell's values scatter about the glass's. Springs kept the hot anions from pairing. So fast a quench leaves more disorder than a real glass has, and the composition may really crystallise or unmix. VASP then calculated the cells in r²SCAN+rVV10 at one k-point, without spin. A cell counts as relaxed if no force is over 0.15 eV/Å. A learned potential proposes how the ions follow a strain or a field, and directions in which it slides are pinned. That can leave one cell's modulus a fifth too high. The moduli are Voigt's averages, an upper bound. Neighbours are counted within 1.32 times the cation's usual distance to its three nearest anions, and their means are over the cations. The mean bond length averages each kind of bond's median. The formation energy is from the elements' crystals and molecules, whose runs had their own cutoff and k-meshes, with no correction. The electrons' responses are plain r²SCAN's. ε∞ is from our DFT code, by perturbation theory on a 3×3×3 mesh, with the cells as VASP had relaxed them. The ions' part of κ is VASP's, with Born charges from a finite field at one k-point. The spectrum is VASP's, of independent electrons on a 3×3×3 mesh, with the empty bands raised by HSE06's shift. Tauc's line is fitted where α is 30,000 to 200,000 per cm, and no gap is given where it ends well below the cells' lowest transitions. The index is at 633 nm, from our DFT code's ε∞, with that spectrum's dispersion.", "check_against_measurements": {"summary": "Against measurements on dense films and bulk glasses of oxides and oxynitrides, this method's mean error, and its root-mean-square error in a change, were: density 1% low and 5% (45 cases); Young's modulus 18% low and 21% (29 cases); index 1% high and 3% (34 cases); dielectric constant κ 3% low and 37% (76 cases); Tauc gap 13% low and 23% (31 cases, and 1 with no value). Over amorphous materials of all sorts, they were 1% high and 2% for 50 bond lengths, and 1% high and 13% for 53 coordination numbers. No formation energy or thermal conductivity was compared. Those cases had ε∞ from VASP's finite field at one k-point, so the index and κ with our DFT code's ε∞ haven't been compared with measurements.", "properties": {"density": {"bar": "met", "least_change_taken_as_resolved": "12%"}, "Young's modulus": {"bar": "missed, with an error in a change of 21% (23% among films), against a bar of 11% and 64% for predicting no change", "least_change_taken_as_resolved": "26%"}, "refractive index": {"bar": "missed, with an error in a change of 4.1% among films, against a bar of 3.5% and 19% for predicting no change", "least_change_taken_as_resolved": "7%"}, "dielectric constant κ": {"bar": "missed, with an error in a change of 37% (45% among films), against a bar of 15% and 90% for predicting no change", "least_change_taken_as_resolved": "57%"}, "mean bond length": {"bar": "missed, with an error in a change of 2.7% among films, against a bar of 2% and 22% for predicting no change", "least_change_taken_as_resolved": "4%"}, "mean coordination number": {"bar": "missed, with an error in a change of 13% (15% among films), against a bar of 10% and 69% for predicting no change", "least_change_taken_as_resolved": "17%"}}}, "atoms_in_the_cell": {"Al": 10, "O": 51, "Zn": 36}, "density_g_per_cm3": 4.872, "youngs_modulus_gpa": 105.113, "mean_coordination": 4.152, "mean_bond_length_angstrom": 1.934, "formation_energy_ev_per_atom": -1.974, "static_dielectric_constant": 10.797, "refractive_index": 1.947, "bulk_modulus_gpa": 110.825, "shear_modulus_gpa": 39.165, "electronic_dielectric_constant": 3.646, "hse06_gap_between_levels_at_gamma_ev": 3.032, "failures": [], "structure_from_the_learned_potential": {"cubic_cell_side_angstrom": 10.582, "positions_angstrom": {"Al": [[1.003, 8.272, 5.907], [1.641, 0.672, 5.505], [9.175, 1.237, 5.727], [1.333, 5.456, 6.983], [2.118, 6.883, 1.553], [6.753, 2.505, 4.403], [2.984, 6.145, 4.542], [2.725, 9.703, 2.732], [6.239, 2.349, 8.458], [7.789, 6.776, 2.138]], "O": [[6.648, 10.554, 1.707], [9.936, 3.964, 3.423], [1.095, 5.715, 0.662], [2.571, 7.579, 5.462], [8.719, 6.398, 9.156], [2.378, 4.9, 5.62], [3.726, 7.012, 0.987], [4.676, 6.326, 4.012], [0.112, 1.437, 4.858], [1.781, 1.785, 6.992], [5.562, 1.18, 4.602], [10.366, 8.215, 4.657], [10.522, 3.855, 9.508], [5.762, 3.828, 5.054], [0.689, 0.641, 10.118], [5.339, 5.124, 9.705], [7.189, 5.48, 3.206], [3.3, 0.572, 1.871], [8.133, 10.538, 5.06], [2.725, 2.123, 4.653], [4.795, 2.998, 7.549], [6.493, 0.698, 7.852], [1.174, 2.66, 1.933], [4.357, 9.123, 3.223], [9.45, 1.159, 7.49], [9.313, 7.531, 1.558], [3.229, 0.289, 8.928], [8.178, 5.204, 0.855], [2.489, 5.263, 8.277], [8.056, 8.561, 7.151], [8.205, 2.672, 5.378], [2.91, 2.875, 10.087], [5.644, 8.558, 9.277], [5.119, 9.249, 6.51], [7.481, 8.036, 3.654], [10.578, 4.236, 6.646], [2.254, 10.085, 4.357], [5.624, 6.139, 6.891], [2.014, 6.003, 3.089], [6.485, 7.501, 1.135], [1.66, 8.561, 1.938], [5.996, 2.312, 10.188], [7.536, 3.593, 8.186], [9.1, 2.063, 1.104], [8.176, 5.86, 5.902], [8.434, 9.722, 10.012], [6.921, 2.706, 2.707], [4.171, 3.708, 2.098], [1.095, 9.876, 6.636], [9.733, 10.389, 2.478], [0.462, 6.984, 7.036]], "Zn": [[8.593, 8.522, 5.252], [9.879, 5.433, 10.528], [4.751, 10.03, 8.328], [4.275, 2.692, 5.609], [9.275, 4.525, 5.097], [9.665, 0.129, 0.574], [5.448, 4.583, 3.131], [7.928, 9.903, 3.067], [0.939, 4.537, 2.483], [9.538, 3.13, 7.999], [6.815, 4.571, 6.615], [4.624, 3.582, 0.253], [6.549, 6.521, 4.816], [9.13, 6.819, 7.33], [2.642, 0.889, 0.08], [6.371, 0.006, 5.947], [8.363, 3.926, 2.271], [7.291, 4.991, 9.693], [1.307, 3.195, 5.573], [4.359, 5.112, 7.943], [4.978, 7.482, 2.432], [5.142, 0.346, 2.857], [10.254, 1.76, 2.902], [3.838, 8.982, 5.155], [2.945, 2.397, 2.716], [7.167, 1.768, 0.998], [10.454, 8.563, 2.786], [8.242, 10.296, 8.149], [5.073, 6.948, 10.256], [0.243, 2.472, 0.195], [6.583, 9.311, 0.241], [1.868, 4.492, 9.895], [3.158, 2.167, 8.282], [0.932, 0.365, 8.224], [6.238, 7.84, 7.487], [8.871, 7.896, 10.299]]}}, "structure_relaxed_by_dft": {"cubic_cell_side_angstrom": 10.544, "positions_angstrom": {"Al": [[1.007, 8.23, 5.901], [1.636, 0.664, 5.479], [9.137, 1.234, 5.711], [1.33, 5.427, 6.953], [2.103, 6.872, 1.532], [6.71, 2.496, 4.395], [2.976, 6.115, 4.523], [2.727, 9.674, 2.709], [6.211, 2.335, 8.426], [7.769, 6.742, 2.146]], "O": [[6.622, 10.516, 1.695], [9.923, 3.945, 3.418], [1.08, 5.705, 0.654], [2.571, 7.538, 5.46], [8.661, 6.375, 9.136], [2.371, 4.86, 5.587], [3.711, 6.982, 0.965], [4.658, 6.303, 3.991], [0.11, 1.44, 4.846], [1.779, 1.782, 6.951], [5.533, 1.171, 4.603], [10.337, 8.143, 4.65], [10.494, 3.852, 9.455], [5.728, 3.821, 5.039], [0.679, 0.634, 10.089], [5.317, 5.092, 9.649], [7.186, 5.45, 3.221], [3.311, 0.575, 1.855], [8.11, 10.497, 5.03], [2.707, 2.101, 4.619], [4.779, 2.986, 7.514], [6.461, 0.686, 7.834], [1.17, 2.65, 1.916], [4.351, 9.091, 3.201], [9.415, 1.157, 7.464], [9.293, 7.494, 1.577], [3.178, 0.284, 8.884], [8.143, 5.177, 0.864], [2.493, 5.245, 8.238], [8.039, 8.535, 7.133], [8.168, 2.67, 5.357], [2.881, 2.866, 10.056], [5.611, 8.529, 9.242], [5.103, 9.203, 6.488], [7.445, 8.007, 3.645], [10.53, 4.23, 6.613], [2.236, 10.033, 4.331], [5.611, 6.121, 6.843], [1.997, 6.011, 3.076], [6.48, 7.464, 1.122], [1.657, 8.553, 1.899], [5.946, 2.29, 10.148], [7.508, 3.569, 8.165], [9.06, 2.077, 1.102], [8.146, 5.86, 5.889], [8.399, 9.688, 9.988], [6.863, 2.695, 2.696], [4.131, 3.734, 2.084], [1.086, 9.836, 6.61], [9.71, 10.358, 2.483], [0.473, 6.96, 7.043]], "Zn": [[8.565, 8.476, 5.238], [9.835, 5.404, 10.485], [4.718, 10.003, 8.29], [4.233, 2.689, 5.589], [9.228, 4.533, 5.065], [9.631, 0.125, 0.582], [5.443, 4.566, 3.106], [7.901, 9.862, 3.047], [0.948, 4.528, 2.467], [9.505, 3.116, 7.96], [6.807, 4.547, 6.592], [4.593, 3.582, 0.249], [6.501, 6.499, 4.818], [9.107, 6.792, 7.323], [2.626, 0.89, 0.087], [6.36, 10.537, 5.934], [8.346, 3.885, 2.266], [7.261, 4.955, 9.669], [1.268, 3.178, 5.511], [4.349, 5.087, 7.879], [4.965, 7.451, 2.409], [5.131, 0.361, 2.852], [10.227, 1.756, 2.902], [3.839, 8.94, 5.127], [2.939, 2.393, 2.699], [7.135, 1.765, 0.981], [10.44, 8.534, 2.793], [8.225, 10.261, 8.132], [5.066, 6.91, 10.208], [0.241, 2.475, 0.181], [6.539, 9.285, 0.233], [1.877, 4.502, 9.864], [3.129, 2.184, 8.249], [0.982, 0.342, 8.21], [6.23, 7.807, 7.474], [8.816, 7.862, 10.289]]}}, "run_times": ["r²SCAN response to a field in our DFT code, 4 runs (95 to 104 atoms): 23 to 25 s each on one H100."]}